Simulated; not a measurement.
{"formula": "Y6O5F8", "space_group": "P2_12_12", "property": "relaxed structure and formation energy", "method": {"name": "r²SCAN", "program": "dft", "known_error": "On oxides and halides in our tests, it missed measured formation enthalpies by 0.07 eV per atom and volumes by 1% on average. Its competing phases and elements may have used any of our builds. Put on one zero, their energies agreed within 0.13 meV per atom in nine of ten, but about one magnetic run in fifty ended in another state."}, "notes": ["The hull is built from a list of measured and predicted phases of these elements, in the same method. Most of those were relaxed by a learned potential and then loosely by DFT, which in a few left the potential's cell as it was.", "In our tests the cohesive energies of 22 transition metals missed by 0.4 eV per atom on average, and a compound carries its elements' errors in proportion.", "A label such as Y1 counts that element's sites, in the structure's order.", "The formation energy is relative to hcp Y (ferromagnetic in r²SCAN, unlike the real metal; the moments lower that metal by about 40 meV per Y atom), O₂ molecules and F₂ molecules.", "The relaxed crystal is itself among the listed phases, one from the Materials Project.", "The gap in r²SCAN is typically 20 to 30% too narrow, by our tests."], "structure": {"cell": {"a": 5.533, "b": 33.085, "c": 5.429}, "sites": [["Y", "2a", 0, 0, 0.2054], ["Y", "2b", 0, 0.5, 0.2163], ["Y", "4c", 0.0077, 0.1643, 0.2095], ["Y", "4c", 0.0191, 0.9176, 0.7886], ["Y", "4c", 0.0236, 0.5827, 0.8018], ["Y", "4c", 0.0419, 0.7494, 0.776], ["Y", "4c", 0.0337, 0.3348, 0.2131], ["O", "4c", 0.228, 0.0421, 0.9817], ["O", "4c", 0.2277, 0.4582, 0.9926], ["O", "4c", 0.2375, 0.2896, 0.9622], ["O", "4c", 0.2426, 0.6277, 0.0338], ["O", "4c", 0.2428, 0.8747, 0.0203], ["F", "4c", 0.0837, 0.2498, 0.3866], ["F", "4c", 0.1074, 0.8149, 0.5914], ["F", "4c", 0.1247, 0.6858, 0.5943], ["F", "4c", 0.1408, 0.1117, 0.4417], ["F", "4c", 0.1487, 0.386, 0.4628], ["F", "4c", 0.1748, 0.9626, 0.5155], ["F", "4c", 0.174, 0.5375, 0.5256], ["F", "4c", 0.2373, 0.2085, 0.9521]], "relaxed_in": "r²SCAN", "before_relaxation": {"source": "a calculated one from the Materials Project", "space_group": "P2_12_12", "cell": {"a": 5.608, "b": 33.489, "c": 5.481}, "sites": [["Y", "2a", 0, 0, 0.2104], ["Y", "2b", 0, 0.5, 0.2098], ["Y", "4c", 0.0109, 0.1641, 0.2115], ["Y", "4c", 0.0225, 0.9181, 0.797], ["Y", "4c", 0.0272, 0.5824, 0.7983], ["Y", "4c", 0.0361, 0.7492, 0.7775], ["Y", "4c", 0.0366, 0.3358, 0.2078], ["O", "4c", 0.2263, 0.0419, 0.985], ["O", "4c", 0.2256, 0.4584, 0.9846], ["O", "4c", 0.2421, 0.2896, 0.9644], ["O", "4c", 0.2431, 0.6274, 0.029], ["O", "4c", 0.2435, 0.875, 0.0305], ["F", "4c", 0.097, 0.2485, 0.3945], ["F", "4c", 0.1077, 0.8161, 0.5919], ["F", "4c", 0.1182, 0.6851, 0.5913], ["F", "4c", 0.1299, 0.1105, 0.4441], ["F", "4c", 0.1361, 0.3886, 0.4476], ["F", "4c", 0.1661, 0.9636, 0.526], ["F", "4c", 0.1672, 0.5366, 0.5249], ["F", "4c", 0.2414, 0.2081, 0.9515]]}}, "values": {"formation_energy_eV_per_atom": -4.261, "energy_above_hull_meV_per_atom": 13, "cohesive_energy_eV_per_atom": 6.68, "band_gap_eV": 5.78, "gap_is_direct": false, "least_direct_gap_eV": 5.84, "density_g_per_cm3": 5.11, "volume_Å3_per_atom": 13.08, "magnetic_order": "none", "dimensions_of_bonding": 3, "is_polar": false, "nearest_neighbours_Å": {"Y–O": 2.15, "Y–F": 2.23}, "neighbours": {"Y1 and Y2": "4 O at 2.23 to 2.32 Å and 4 F (2 at 2.30 and 2 at 2.62 to 2.63 Å)", "Y3 and Y7": "3 O at 2.15 to 2.33 Å and 4 F at 2.26 to 2.40 Å [1 more F at 2.98 to 3.02 Å]", "Y4": "4 O at 2.18 to 2.35 Å and 4 F (3 at 2.27 to 2.52 and 1 at 2.96 Å)", "Y5": "4 O at 2.20 to 2.31 Å and 3 F (1 at 2.28, 1 at 2.32 and 1 at 2.47 Å) [1 more F at 2.99 Å]", "Y6": "6 F at 2.23 to 2.41 Å and 2 O at 2.25 and 2.30 Å", "O1, O2 and O5": "4 Y at 2.15 to 2.32 Å", "O3 and O4": "4 Y at 2.20 to 2.35 Å", "F1": "2 Y at 2.23 and 2.25 Å (131° apart)", "F2, F4 and F5": "3 Y at 2.26 to 2.52 Å", "F3": "3 Y (1 at 2.35, 1 at 2.37 and 1 at 2.40 Å)", "F6": "3 Y (1 at 2.27, 1 at 2.30 and 1 at 2.62 Å, the nearest two 132° apart)", "F7": "4 Y (2 at 2.28 to 2.30, 1 at 2.63 and 1 at 2.96 Å, the nearest two 133° apart)", "F8": "4 Y at 2.29 to 2.39 Å"}, "shortest_distances_of_other_pairs_Å": {"Y–Y": 3.48}, "lowest_mixture_of_other_formulas": [{"formula": "Y3O2F5", "space_group": "Pnma", "share_of_atoms": 0.526, "formation_energy_eV_per_atom": -4.333, "structure_is_by_analogy": true}, {"formula": "YOF", "space_group": "R-3m", "share_of_atoms": 0.474, "formation_energy_eV_per_atom": -4.209, "structure_is_from": "the Materials Project"}], "energy_above_that_mixture_meV_per_atom": 13}, "notes_on_the_results": {"notes": ["DFT reaches this structure both by itself and after a learned potential has taken the relaxation's first steps. No distortion of lower symmetry was looked for, except any that an order of spins or orbitals brings, so the crystal may be unstable against one.", "Through its 2 to 4 O and 3 to 6 F, each Y shares edges with 6 to 10 Y, and corners with 2 to 6 Y.", "Another structure of this formula, one from the Materials Project in space group P2_1/c, is level with the crystal, and has nearly the same volume.", "No moments survive from a start with parallel spins.", "The band gap is indirect, from the zone-boundary point k = (0, 0, 0.5) to Γ. The least direct gap lies at Γ. Here k is in the reciprocal axes of the conventional cell."]}, "run_times": {"relaxation_and_ground_state": ["The learned potential PET-MAD, first guess at the structure, which DFT may not use (76 atoms): 36 s on 4 vCPUs (AMD EPYC).", "r²SCAN single point, 3 runs (76 atoms): from 28 s (18 k-points, spin-polarised) to 1.8 min (48 k-points) on 16 vCPUs, summing to 2.7 min.", "r²SCAN relaxation, 2 runs (76 atoms): 47 s (12 k-points, 6 steps) and 1.8 min (18 k-points, 8 steps) on 16 vCPUs (Intel Xeon).", "r²SCAN single point with band energies, 2 runs (76 atoms, 18 k-points): 88 s (bands at 16 k-points) and 3.2 min (bands at 45 k-points) on 16 vCPUs (Intel Xeon).", "Together these used 2.7 vCPU-hours."]}}